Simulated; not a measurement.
{"formula": "CsPbBr3", "space_group": "Pnma", "property": "the band gap in LAK, TASK, mTASK or HLE17, semilocal stand-ins for a hybrid", "method": {"name": "a meta-GGA made for gaps, starting from the crystal as relaxed in r²SCAN+rVV10", "program": "VASP 6.6.1", "settings": {"functional": "HLE17"}, "run_in": "HLE17", "in_general": "Each meta-GGA is self-consistent on the ground state's structure and magnetic order, without spin–orbit coupling. In our tests against measured gaps, mean errors for s–p semiconductors and wide-gap insulators were: TASK +0.1 and −0.5 eV, mTASK +0.4 and +0.5, LAK −0.2 and −2.4, HLE17 −0.3 and −1.7, and r²SCAN −0.6 and −2.5. All were low for oxides with empty d shells, and TASK averaged −0.7 in oxides and fluorides. VASP gives the levels, and our own scripts find the band edges. Any check in GPAW calls Libxc through a wrapper of our own for LAK and HLE17, and makes some of its PAW files afresh.", "caveats": ["HLE17's authors scaled its exchange and correlation empirically, partly to match semiconductors' measured band gaps, and this crystal may have been among those used."]}, "values": {"band_gap_in_HLE17_in_eV": 2.92, "excess_of_the_least_direct_gap_over_the_band_gap_in_HLE17_in_eV": 0}, "structure": {"cell": {"a": 8.434, "b": 11.736, "c": 7.909}, "sites": [["Cs", "4c", 0.0727, 0.25, 0.4746], ["Pb", "4a", 0, 0, 0], ["Br", "4c", 0.4958, 0.25, 0.57], ["Br", "8d", 0.196, 0.5362, 0.6891]], "relaxed_in": "r²SCAN+rVV10", "starting_structure": "a measured one from the Crystallography Open Database"}, "notes_on_the_results": {"notes": ["Band gap in HLE17, by VASP, on the structure that r²SCAN+rVV10 gave: 2.92 eV, direct, at Γ.", "Band gap in r²SCAN+rVV10 itself, by our DFT code in the ground state: 2.34 eV, direct, at Γ."]}, "run_times": {"this_calculation": ["VASP, HLE17 ground state and band-edge search (20 atoms, 18 k-points): 11 min on 16 vCPUs (Intel Xeon)."]}}